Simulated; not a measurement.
{"formula": "Lu2Co2Al", "space_group": "Immm", "property": "Bader charges", "method": {"name": "r²SCAN, with Bader's analysis of the density", "program": "our DFT code", "known_error": "In our tests on over 100 crystals, our DFT code's and VASP's mean charges of an element differed by 0.01 e in the median, and by about 0.3 e at most, in perchlorates, where our DFT code's match a calculation with all the electrons."}, "notes": ["A Bader charge is not an oxidation state: in a salt it's usually smaller, and in an alloy it also counts how the atoms share the space.", "Our own script averages the atoms' charges, and gives any maximum of the density on a bond between two like atoms of a non-metal or metalloid to those atoms.", "Electrons between the atoms, as in an electride, count as an atom's unless the density has a maximum there.", "The remaining notes are on the crystal's structure and ground state.", "r²SCAN can give a metal moments that are too large, or that the real one lacks, and can choose the wrong order."], "values": {"mean_charges_e": {"Lu": 1.42, "Co": -1.69, "Al": 0.55}, "mean_basin_volumes_Å3": {"Lu": 15.4, "Co": 21.1, "Al": 14.3}}, "structure": {"cell": {"a": 4.05, "b": 5.265, "c": 8.191}, "sites": [["Lu", "4i", 0, 0, 0.2941], ["Co", "4g", 0, 0.285, 0], ["Al", "2b", 0, 0.5, 0.5]], "relaxed_in": "r²SCAN", "starting_structure": "a calculated one, made by putting other elements into a structure from the Materials Project or the Crystallography Open Database and relaxing it with the learned potential PET-OMat"}, "ground_state": {"method": "r²SCAN", "program": "our DFT code", "energy_above_hull_meV_per_atom": 0, "magnetic_order": "antiferromagnetic"}, "run_times": {"this_property": ["Our DFT code, r²SCAN single point with Bader charges (10 atoms, 576 k-points, spin-polarised): 95 s on 16 vCPUs (Intel Xeon)."]}}